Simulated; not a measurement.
{"formula": "LiPuN2", "space_group": "I4_1/amd", "property": "orbital make-up of the electronic states", "method": {"name": "r²SCAN, with Löwdin's projections of the states", "program": "our DFT code", "known_error": "In our tests on 61 crystals, our DFT code and VASP agreed within 0.05 eV on a centre and 1 point on a share nine times in ten, but another choice of orbitals often changes a share by 10 to 60% of itself, and typically moves a centre by 0.1 eV, or by 0.3 for an early metal's d and 0.7 for a metal's p."}, "notes": ["Our DFT code projects the states on free atoms' orbitals, made orthogonal by Löwdin's method, and our own script averages over energy, so counts and shares are approximate.", "A shell's centre is the mean energy of the middle 80% of its filled states, over all its element's atoms, and its marks are the means around their 10% and 90% points. Its count includes its share of the bonds, so a formally empty shell has one too.", "What a shell has below the lowest energy that is counted, as in the 2s bands of N, O and F, is left out, so its count can be short.", "Energies are from the Fermi level, and states are counted down to −12 eV. A shell may have gaps between its marks, so its centre is a mean and needn't be a level. Weight in a distant band can pull a mark far out, and the centre too.", "In reality the 5f states of Pu are much changed by spin–orbit coupling and by correlation, which are left out, so their figures are only a rough guide.", "Densities of states are of both spins, and are converged to about 5%, except beside narrow peaks and in dips. Those at the Fermi level are averaged over about 0.1 eV, so beside a steep edge they take in its tail.", "The rest of the states lies in shells that aren't named, such as most elements' outer s, or in no orbital, as between the atoms. Most metals' empty p shells aren't projected on, so their neighbours' counts and shares take in part of that weight.", "The d shell of Pu is wide enough to take in part of the neighbours' states, so its weight in the filled states and at the Fermi level can be too high.", "The remaining notes are on the crystal's structure and ground state.", "A partly filled 5f shell has several states in r²SCAN, and a calculation can end in one that is up to 0.1 eV per atom above the lowest, with another gap and another ranking of the magnetic orders. In our tests, r²SCAN's volumes for metals with moments on plutonium ran from 6% too small to 10% too large.", "The ground state's moments on plutonium are the spins alone, without the orbital moments that spin–orbit coupling brings. The real moments on plutonium, and their order, may be quite different, and in many such metals they vanish.", "DFT can miss strong correlation in the 5f bands of plutonium, so the real states at the Fermi level may be quite different.", "r²SCAN can give a metal moments that are too large, or that the real one lacks, and can choose the wrong order."], "structure": {"origin_choice": 2, "cell": {"a": 4.309, "c": 11.138}, "sites": [["Li", "4a", 0, 0.75, 0.125], ["Pu", "4b", 0, 0.25, 0.375], ["N", "8e", 0, 0.25, 0.1659]], "relaxed_in": "r²SCAN", "starting_structure": "a calculated one, made by putting other elements into a structure from the Materials Project or the Crystallography Open Database and relaxing it with the learned potential PET-OMat"}, "values": {"filled_shells": {"Pu 6d": {"electrons_per_atom": 1.9, "centre_eV": -3.54, "lower_mark_eV": -4.8, "upper_mark_eV": -1.9}, "Pu 5f": {"electrons_per_atom": 4.9, "centre_eV": -1.76, "lower_mark_eV": -3.3, "upper_mark_eV": -0.7}, "N 2p": {"electrons_per_atom": 3.8, "centre_eV": -2.88, "lower_mark_eV": -4.2, "upper_mark_eV": -1.5}}, "states_at_the_fermi_level_per_eV_per_atom": 0.3, "mean_states_per_eV_per_atom_in_ranges_from_the_fermi_level": {"−1.5 to 0 eV": 0.52, "−0.3 to 0 eV": 0.22, "0 to 0.3 eV": 0.69, "0 to 1.5 eV": 0.68}, "shares_at_the_fermi_level_percent": {"Pu 5f": 77, "N 2p": 14, "Pu 6d": 6, "the rest": 3}, "states_at_the_fermi_level_per_eV_per_atom_of_its_element": {"Pu 6d": 0.076, "Pu 5f": 0.93, "N 2p": 0.082}}, "ground_state": {"method": "r²SCAN", "program": "our DFT code", "energy_above_hull_meV_per_atom": 0, "magnetic_order": "ferromagnetic"}, "notes_on_the_results": {"notes": ["Within 1.5 eV of the Fermi level the density of states, per eV and atom and averaged over about 0.1 eV, is highest (1.30) at +1.45 eV. Within 1.5 eV of the Fermi level it is lowest (0.19) at −0.55 eV.", "The remaining notes are on the crystal's structure and ground state.", "Spin–orbit coupling takes the ground state's density of states at the Fermi level from 0.30 to 0.06 per eV per atom."]}, "run_times": {"this_property": ["Our DFT code, r²SCAN single point with density of states (8 atoms, 9×9×9 k-mesh, 16×16×16 k-mesh for the density of states, spin-polarised): 53 s on 16 vCPUs (Intel Xeon)."]}}